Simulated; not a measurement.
{"formula": "MoCoPt6", "space_group": "C2/m", "property": "relaxed structure and formation energy", "method": {"name": "r²SCAN", "program": "our DFT code", "known_error": "On magnetic metals in our tests, it missed measured formation enthalpies by 0.08 eV per atom and volumes by 2% on average. Its competing phases and elements may have used any of our builds. Put on one zero, their energies agreed within 0.13 meV per atom in nine of ten, but about one magnetic run in fifty ended in another state."}, "notes": ["A learned potential took the relaxation's first steps, and DFT finished it. No distortion of lower symmetry was looked for, except any that an order of spins or orbitals brings, so the crystal may be unstable against one.", "The values with spin–orbit coupling rest on a further run, with no atom moved and the spins started along c. All the others leave it out. In our tests on six compounds, our DFT code and VASP differed by 0.01 eV per atom on average in the coupling's effect on the formation energy.", "The hull is built from a list of measured and predicted phases of these elements, in the same method. Most of those were relaxed by a learned potential and then loosely by DFT, which in a few left the potential's cell as it was.", "In our tests the cohesive energies of 22 transition metals missed by 0.4 eV per atom on average, and a compound carries its elements' errors in proportion.", "The states at the Fermi level are averaged over about 0.1 eV.", "A label such as Pt1 counts that element's sites, in the structure's order.", "The formation energy is relative to bcc Mo, ferromagnetic fcc Co (lower in r²SCAN than its usual form) and fcc Pt.", "Our list of phases has no other structure of this formula, so none was compared.", "r²SCAN puts the magnetic metals Cr, Fe and Co too low in energy beside many of their compounds, so one that has been made can seem unstable, most of all where that element is among its competing phases. In our tests, the formation energies of CoSb, Co₂P, Zr₂Co, HfCo₂, FeGe, FeSi and Cr₃Si lay about 0.1 to 0.2 eV per atom above measured ones, but those of Pt's alloys with Cr or Fe (CrPt₃, FePt, FePt₃ and Fe₃Pt) lay about as far below.", "r²SCAN can give a metal moments that are too large, or that the real one lacks, and can choose the wrong order."], "values": {"formation_energy_eV_per_atom": -0.214, "energy_above_hull_meV_per_atom": 18, "cohesive_energy_eV_per_atom": 5.77, "band_gap_eV": 0.0, "states_at_fermi_level_per_eV_per_atom": 0.69, "unenhanced_sommerfeld_coefficient_mJ_per_K2_per_mol_of_atoms": 1.63, "density_g_per_cm3": 18.51, "volume_Å3_per_atom": 14.86, "magnetic_order": "ferromagnetic", "kind_of_order_is_decided_in_this_method": true, "net_moment_μB_per_formula_unit": 2.34, "formation_energy_with_spin_orbit_eV_per_atom": -0.198, "band_gap_with_spin_orbit_eV": 0.0, "states_at_fermi_level_with_spin_orbit_per_eV_per_atom": 0.73, "dimensions_of_bonding": 3, "is_polar": false, "nearest_neighbours_Å": {"Pt–Pt": 2.72, "Mo–Pt": 2.73, "Co–Pt": 2.75}, "neighbours": {"Mo": "12 Pt (4 at 2.73, 6 at 2.77 and 2 at 2.78 Å) [cuboctahedron]", "Co": "12 Pt (4 at 2.75, 2 at 2.76 and 6 at 2.77 Å) [cuboctahedron]", "Pt1": "8 Pt at 2.72 to 2.80 Å, 3 Co (1 at 2.76 and 2 at 2.77 Å) and 1 Mo at 2.78 Å [cuboctahedron]", "Pt2": "8 Pt at 2.74 to 2.78 Å, 1 Co at 2.77 Å and 3 Mo at 2.77 Å [cuboctahedron]", "Pt3": "2 Mo at 2.73 Å, 8 Pt at 2.75 to 2.80 Å and 2 Co at 2.75 Å [cuboctahedron]"}, "shortest_distances_of_other_pairs_Å": {"Mo–Co": 3.87, "Mo–Mo": 3.88, "Co–Co": 3.88}, "lowest_mixture_of_other_formulas": [{"formula": "MoPt4", "space_group": "I4/m", "share_of_atoms": 0.625, "formation_energy_eV_per_atom": -0.279, "structure_is_by_analogy": true}, {"formula": "CoPt2", "space_group": "I4/mmm", "share_of_atoms": 0.375, "formation_energy_eV_per_atom": -0.152, "structure_is_from": "Alexandria"}], "energy_above_that_mixture_meV_per_atom": 18}, "structure": {"cell": {"a": 8.82, "b": 3.875, "c": 7.744, "beta": 116.08}, "sites": [["Mo", "2a", 0, 0, 0], ["Co", "2c", 0, 0, 0.5], ["Pt", "4i", 0.2499, 0, 0.3767], ["Pt", "4i", 0.2501, 0, 0.8744], ["Pt", "4i", 0.4989, 0, 0.7516]], "relaxed_in": "r²SCAN", "before_relaxation": {"source": "a calculated one from the Alexandria database", "space_group": "C2/m", "cell": {"a": 8.858, "b": 3.901, "c": 7.793, "beta": 116.12}, "sites": [["Mo", "2a", 0, 0, 0], ["Co", "2c", 0, 0, 0.5], ["Pt", "4i", 0.25, 0, 0.3768], ["Pt", "4i", 0.2502, 0, 0.874], ["Pt", "4i", 0.4992, 0, 0.75]]}}, "run_times": {"relaxation_and_ground_state": ["The learned potential PET-OMat, first guess at the structure, which DFT may not use (8 atoms): 9 s on 4 vCPUs (AMD EPYC).", "Our DFT code, r²SCAN single point, 2 runs (8 atoms): 16 s (400 k-points, light settings) and 17 s (100 k-points, spin-polarised) on 4 vCPUs (AMD EPYC).", "Our DFT code, r²SCAN single point, 16 runs (spin-polarised): from 13 s (8 atoms, 400 k-points, light settings) to 2.1 min (32 atoms, 144 k-points, light settings) on 16 vCPUs (AMD EPYC), summing to 12 min.", "Our DFT code, r²SCAN relaxation, 3 runs (spin-polarised): from 28 s (8 atoms, 375 k-points, 6 steps) to 1.9 min (16 atoms, 480 k-points, 4 steps) on 16 vCPUs (AMD EPYC), summing to 3.0 min.", "Our DFT code, r²SCAN single point with band energies (8 atoms, 960 k-points, bands at 546 k-points, spin-polarised): 48 s on 16 vCPUs (AMD EPYC).", "Our DFT code, r²SCAN single point with density of states (8 atoms, 192 k-points, 1,536-point k-mesh for the density of states, spin-polarised): 21 s on 16 vCPUs (AMD EPYC).", "Our DFT code, r²SCAN+SOC single point with density of states (8 atoms, 192 k-points, 1,536-point k-mesh for the density of states): 86 s on 16 vCPUs (AMD EPYC).", "Together these used 4.6 vCPU-hours."]}}